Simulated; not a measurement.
{"material": "amorphous SiO₂/largely crystalline HfO₂ with an oxide layer of 75% Ba and 25% Sc", "family": "dipole layers between amorphous silica and largely crystalline hafnia", "design": {"dopant": "Ba", "codopant": "Sc", "share": 25}, "added_cations_1e14_per_cm2": {"Ba": 5.44, "Sc": 1.81}, "method": "Learned potentials made this structure. NEP89 quenched the two films, and PET-MAD relaxed them, and then, with every mass set to 25 u, melted the middle of the stack at 5000 K, held it at 3200 K for 4.5 ps, cooled it to 1400 K in 9 ps and then to 100 K, and relaxed it. r²SCAN at 500 eV (PAW, Γ point, dipole correction) then relaxed it for up to 12 steps, towards 0.12 eV/Å. Atoms tagged 0 stayed where the potentials put them, and those tagged 2 moved as one body. The undoped stacks' and crystalline oxides' values were calculated beforehand in the DFT code, with the same PAW files. A threshold shift is the vacuum step of a blank, which is the same stack with a layer of HfO₂, less this stack's.", "check_against_measurements": "This method missed its check: for six elements, differences between mean shifts were 0.32 V off, where 0.25 was allowed and predicting no change gives 0.44. That supports a large change's direction, and not its size. The other quantities are unchecked. No measured shift was compared for Ba. Measured with Sc alone, in other stacks: −0.05 V for a whole film of its oxide, with fixed charge taken out (Adachi et al., ECS Transactions 11(4), 157, 2007).", "limits": "There is no silicon channel, gate metal or fixed charge, and the layer was put at the interface by hand. The potentials have no explicit long-range electrostatics. PET-MAD's energies favour large dipoles more than r²SCAN's do, so it probably exaggerates differences between layers. The slab's free faces can set its gap. The melt's height is fixed by an assumed volume for each oxide, which the added thickness mostly repeats.", "note": "This is one small glass. Its step scatters from glass to glass by 0.6 to 1.2 V, depending on the layer, so only the mean of many is a prediction. A state's shares are as the DFT code divides it among the atoms, and another division would give other shares.", "zero_of_the_shifts": "The blank only adds HfO₂ to HfO₂, which should shift nothing, yet its vacuum step lies 0.26 ± 0.05 V from that of the stack with no layer, for an unknown cause. So the zero of these shifts is unsure by about that much, and those from the blank were mostly more negative than the measured ones.", "threshold_shift_of_all_cells_V": {"mean": -1.13, "standard_error": 0.088, "cells": 126, "mean_from_the_stack_with_no_layer": -0.873}, "r2SCAN": {"vacuum_step_hafnia_less_silica_eV": 0.632, "slab_gap_eV": 3.358, "highest_filled_state_shares": {"O": 0.95, "Si": 0.0, "Hf": 0.05, "Ba": 0.0, "Sc": 0.0}, "lowest_empty_state_shares": {"O": 0.61, "Si": 0.16, "Hf": 0.13, "Ba": 0.08, "Sc": 0.02}, "threshold_shift_V": -2.094, "largest_force_left_eV_per_angstrom": 0.23, "dopants": {"Ba": {"effective_coordination_number": 5.44, "oxygen_bond_angstrom": 2.684, "share_of_its_oxygens_on_Si": 0.88, "share_of_its_oxygens_on_Hf": 0.24}, "Sc": {"effective_coordination_number": 5.26, "oxygen_bond_angstrom": 2.065, "share_of_its_oxygens_on_Si": 0.64, "share_of_its_oxygens_on_Hf": 0.73}}, "Si_O_Si_bridges": 36, "oxygens_on_one_Si": 23, "O_O_bonds": 0}, "structure_from_the_learned_potentials": {"cell_angstrom": [10.5, 10.5, 30.0], "elements": "O Si O O O O O O O O O O O Si Si Si O O Si Si O O O O Si Si O Si Si O Si O Si O O O O Si O Si Si O O O Si O O O O O Si O O O O O O O Si O Si O Si O O Si Si Si Si O O O Hf O O Hf Hf O O O O O O O O O O O O Hf O O O Hf O Hf O O O O O O Hf O Hf O O Hf Hf Hf O O Hf O O O Hf Hf O O O O Hf O Hf Hf O Hf O Hf O Hf O O Hf Hf O O O Hf O O O Hf O Ba O O Sc Ba Ba O O Ba O O Ba O Sc O Ba", "tags": "01100111000100001100110111110001100100111000001010010110000111100011001111121122222111212221111211212221112211212222112211212122112221122211121211111111111111111", "positions_angstrom": [[9.02, 7.674, 6.327], [6.188, 4.21, 15.129], [3.527, 7.119, 10.747], [6.569, 7.898, 8.937], [5.704, 0.952, 7.978], [4.819, 7.801, 16.381], [4.751, 3.627, 14.588], [2.721, 1.914, 9.538], [7.184, 9.766, 6.389], [5.627, 4.313, 5.761], [6.888, 3.154, 7.645], [1.145, 4.055, 12.596], [9.786, 10.264, 6.286], [10.114, 6.482, 6.665], [3.222, 9.884, 6.607], [6.782, 3.162, 6.017], [2.137, 3.954, 18.528], [5.038, 6.36, 18.549], [4.653, 4.762, 7.026], [9.652, 3.538, 6.301], [5.791, 5.923, 10.688], [9.492, 5.564, 12.516], [3.261, 10.345, 8.159], [5.287, 2.746, 10.009], [4.863, 6.269, 16.954], [2.544, 6.094, 9.985], [2.048, 10.031, 10.517], [10.027, 6.436, 16.865], [9.175, 4.836, 8.923], [6.327, 1.685, 5.526], [5.993, 0.391, 6.454], [6.788, 10.254, 10.265], [4.678, 9.345, 16.959], [0.166, 2.249, 6.16], [3.303, 5.57, 6.602], [5.988, 5.429, 16.178], [5.41, 5.811, 7.992], [2.508, 6.942, 7.019], [8.476, 1.965, 13.155], [4.689, 6.574, 11.803], [7.567, 8.988, 9.73], [2.224, 7.022, 8.611], [3.272, 8.268, 6.526], [9.987, 6.098, 8.257], [8.67, 9.215, 6.817], [1.891, 0.118, 5.985], [8.393, 8.222, 10.875], [4.352, 3.371, 7.863], [5.969, 1.034, 13.547], [10.084, 5.055, 5.854], [0.534, 0.724, 6.689], [9.825, 4.294, 10.318], [1.067, 7.062, 6.307], [3.631, 2.681, 11.84], [4.038, 5.381, 12.646], [8.748, 9.251, 8.439], [8.274, 3.358, 5.445], [9.363, 3.619, 7.884], [5.638, 2.512, 8.451], [3.11, 4.57, 9.875], [7.552, 0.786, 13.613], [5.35, 7.81, 12.529], [0.174, 4.948, 11.657], [4.597, 10.316, 5.887], [0.81, 0.624, 8.318], [6.348, 6.304, 9.192], [3.594, 3.033, 10.287], [2.11, 5.263, 17.536], [2.168, 0.381, 9.208], [7.698, 5.417, 9.187], [6.716, 2.801, 15.825], [1.135, 6.037, 10.807], [0.256, 7.794, 19.222], [7.272, 1.001, 20.803], [0.215, 0.915, 20.449], [2.025, 0.814, 24.122], [2.021, 10.384, 20.458], [9.583, 6.143, 18.427], [3.774, 7.213, 24.554], [3.774, 10.02, 24.494], [7.273, 10.022, 24.502], [7.276, 1.963, 24.552], [3.775, 4.771, 24.5], [7.323, 3.698, 20.935], [7.335, 6.137, 20.294], [2.022, 6.416, 18.7], [9.015, 4.817, 22.546], [4.951, 9.187, 18.572], [9.024, 7.539, 22.738], [9.024, 0.817, 24.124], [5.523, 10.065, 22.541], [0.35, 1.733, 16.887], [9.132, 8.928, 18.955], [3.973, 2.376, 19.208], [0.24, 8.962, 20.957], [2.025, 6.065, 24.127], [2.108, 1.337, 18.797], [5.601, 3.72, 19.021], [9.014, 10.066, 22.54], [3.932, 2.186, 17.102], [7.273, 4.773, 24.508], [5.524, 4.817, 22.545], [5.526, 0.816, 24.126], [0.164, 7.914, 17.029], [5.604, 5.216, 20.379], [3.746, 6.178, 20.713], [3.775, 1.961, 24.552], [0.276, 3.402, 23.026], [2.272, 1.15, 16.652], [0.086, 2.277, 18.979], [2.022, 4.813, 22.544], [8.968, 3.604, 18.887], [3.777, 8.651, 23.023], [2.026, 2.286, 22.735], [5.525, 7.538, 22.741], [2.022, 10.062, 22.539], [2.014, 5.033, 20.486], [9.021, 5.118, 20.293], [0.273, 10.021, 24.492], [0.276, 7.213, 24.552], [3.848, 8.945, 20.943], [1.974, 8.949, 19.08], [0.275, 8.65, 23.022], [3.814, 0.923, 20.627], [7.275, 3.406, 23.029], [8.905, 10.2, 20.459], [7.276, 7.215, 24.555], [3.776, 3.402, 23.026], [0.403, 3.619, 20.695], [7.259, 2.411, 19.384], [0.277, 1.962, 24.551], [9.024, 6.067, 24.129], [5.527, 2.289, 22.74], [7.187, 9.006, 20.893], [5.577, 10.215, 20.408], [5.526, 6.066, 24.13], [9.025, 2.29, 22.738], [0.274, 4.771, 24.497], [8.121, 9.951, 14.185], [5.004, 1.669, 15.411], [3.621, 3.625, 20.825], [2.025, 7.536, 22.737], [5.657, 1.204, 18.919], [7.274, 8.656, 23.026], [9.026, 6.217, 15.663], [9.623, 3.842, 14.82], [8.831, 1.114, 18.773], [7.148, 4.697, 13.953], [3.637, 7.72, 19.404], [7.246, 3.716, 11.694], [0.179, 8.408, 10.112], [5.681, 10.379, 16.203], [3.158, 9.885, 16.654], [4.636, 10.134, 11.54], [2.991, 1.674, 14.79], [0.282, 6.233, 20.641], [8.907, 9.995, 16.738], [3.422, 5.512, 16.631], [3.116, 3.764, 13.339], [0.78, 5.283, 16.596], [7.807, 7.34, 13.502]]}, "structure_after_r2SCAN": {"cell_angstrom": [10.5, 10.5, 30.0], "elements": "O Si O O O O O O O O O O O Si Si Si O O Si Si O O O O Si Si O Si Si O Si O Si O O O O Si O Si Si O O O Si O O O O O Si O O O O O O O Si O Si O Si O O Si Si Si Si O O O Hf O O Hf Hf O O O O O O O O O O O O Hf O O O Hf O Hf O O O O O O Hf O Hf O O Hf Hf Hf O O Hf O O O Hf Hf O O O O Hf O Hf Hf O Hf O Hf O Hf O O Hf Hf O O O Hf O O O Hf O Ba O O Sc Ba Ba O O Ba O O Ba O Sc O Ba", "tags": "01100111000100001100110111110001100100111000001010010110000111100011001111121122222111212221111211212221112211212222112211212122112221122211121211111111111111111", "positions_angstrom": [[9.02, 7.674, 6.327], [6.191, 4.694, 15.153], [3.537, 7.198, 10.663], [6.569, 7.898, 8.937], [5.704, 0.952, 7.978], [5.025, 8.558, 16.186], [4.864, 3.984, 14.497], [2.75, 1.911, 9.545], [7.184, 9.766, 6.389], [5.627, 4.313, 5.761], [6.888, 3.154, 7.645], [1.101, 4.129, 12.593], [9.786, 10.264, 6.286], [10.114, 6.482, 6.665], [3.222, 9.884, 6.607], [6.782, 3.162, 6.017], [2.236, 4.827, 18.389], [5.042, 7.141, 18.349], [4.653, 4.762, 7.026], [9.652, 3.538, 6.301], [5.782, 5.974, 10.69], [9.514, 5.744, 12.445], [3.261, 10.345, 8.159], [5.297, 2.767, 10.008], [4.907, 7.018, 16.759], [2.565, 6.114, 9.979], [2.053, 10.044, 10.523], [10.048, 7.184, 16.697], [9.175, 4.836, 8.923], [6.327, 1.685, 5.526], [5.993, 0.391, 6.454], [6.755, 10.279, 10.215], [5.073, 10.069, 16.831], [0.166, 2.249, 6.16], [3.303, 5.57, 6.602], [5.942, 6.068, 15.98], [5.41, 5.811, 7.992], [2.508, 6.942, 7.019], [8.413, 2.25, 13.478], [4.666, 6.691, 11.76], [7.546, 9.01, 9.708], [2.224, 7.022, 8.611], [3.272, 8.268, 6.526], [9.987, 6.098, 8.257], [8.67, 9.215, 6.817], [1.891, 0.118, 5.985], [8.367, 8.261, 10.858], [4.352, 3.371, 7.863], [5.877, 1.386, 13.591], [10.084, 5.055, 5.854], [0.534, 0.724, 6.689], [9.824, 4.315, 10.322], [1.067, 7.062, 6.307], [3.628, 2.761, 11.848], [3.964, 5.537, 12.588], [8.748, 9.251, 8.439], [8.274, 3.358, 5.445], [9.363, 3.619, 7.884], [5.638, 2.512, 8.451], [3.126, 4.59, 9.841], [7.438, 1.041, 13.699], [5.319, 7.95, 12.453], [0.162, 5.017, 11.636], [4.597, 10.316, 5.887], [0.81, 0.624, 8.318], [6.348, 6.304, 9.192], [3.6, 3.06, 10.291], [2.157, 6.107, 17.372], [2.168, 0.381, 9.208], [7.698, 5.417, 9.187], [6.645, 3.396, 16.067], [1.157, 6.059, 10.781], [0.29, 8.652, 19.015], [7.269, 1.882, 20.563], [0.211, 1.786, 20.31], [2.033, 1.706, 23.928], [2.032, 11.231, 20.277], [9.597, 6.994, 18.265], [3.782, 8.105, 24.36], [3.782, 10.912, 24.301], [7.281, 10.914, 24.309], [7.284, 2.855, 24.359], [3.782, 5.662, 24.306], [7.332, 4.557, 20.711], [7.338, 7.001, 20.092], [2.046, 7.292, 18.499], [9.022, 5.709, 22.352], [5.104, 9.92, 18.443], [9.031, 8.43, 22.545], [9.031, 1.708, 23.931], [5.531, 10.957, 22.347], [0.391, 2.564, 16.724], [9.181, 9.794, 18.749], [3.962, 3.263, 19.068], [0.305, 9.825, 20.735], [2.033, 6.957, 23.933], [2.093, 2.19, 18.669], [5.589, 4.567, 18.838], [9.021, 10.958, 22.347], [3.826, 3.054, 16.963], [7.28, 5.665, 24.314], [5.531, 5.709, 22.352], [5.533, 1.707, 23.932], [0.178, 8.678, 16.785], [5.62, 6.066, 20.2], [3.756, 7.071, 20.527], [3.782, 2.853, 24.359], [0.283, 4.293, 22.833], [2.267, 1.879, 16.6], [0.076, 3.132, 18.85], [2.03, 5.704, 22.35], [8.972, 4.464, 18.675], [3.784, 9.543, 22.83], [2.033, 3.178, 22.541], [5.532, 8.43, 22.547], [2.03, 10.953, 22.346], [2.03, 5.93, 20.316], [9.022, 5.976, 20.108], [0.28, 10.912, 24.298], [0.283, 8.105, 24.359], [3.814, 9.828, 20.727], [2.003, 9.871, 18.771], [0.283, 9.542, 22.829], [3.821, 1.802, 20.464], [7.282, 4.298, 22.836], [8.906, 11.071, 20.256], [7.284, 8.106, 24.361], [3.783, 4.294, 22.832], [0.403, 4.502, 20.492], [7.252, 3.272, 19.128], [0.284, 2.854, 24.358], [9.031, 6.959, 23.936], [5.535, 3.18, 22.547], [7.208, 9.89, 20.699], [5.592, 11.095, 20.231], [5.533, 6.958, 23.937], [9.032, 3.182, 22.545], [0.281, 5.663, 24.304], [7.992, 10.131, 14.028], [5.029, 2.174, 15.536], [3.642, 4.518, 20.662], [2.032, 8.427, 22.543], [5.619, 2.043, 18.695], [7.282, 9.547, 22.833], [9.037, 6.826, 15.543], [9.681, 4.348, 14.884], [8.856, 1.963, 18.574], [7.238, 5.037, 14.0], [3.662, 8.576, 19.199], [7.184, 3.88, 11.843], [0.172, 8.42, 10.238], [6.237, 11.038, 16.228], [3.744, 10.912, 16.325], [4.631, 10.282, 11.592], [2.88, 2.348, 14.731], [0.302, 7.115, 20.453], [9.037, 10.783, 16.516], [3.421, 6.39, 16.408], [3.071, 3.892, 13.337], [0.809, 6.047, 16.472], [7.781, 7.602, 13.432]]}, "run_times": ["melt and quench of 2 cells with the learned potential PET-MAD, 64 runs (161 atoms): 2,143 to 4,355 s each on 4 vCPUs (AMD EPYC, Intel Xeon).", "r²SCAN relaxation, 127 runs (161 atoms): 105 to 1,159 s each on 16 vCPUs (AMD EPYC, Intel Xeon).", "HSE06 single point, 4 runs (161 atoms): 403 to 1,160 s each on 16 vCPUs (AMD EPYC, Intel Xeon)."]}